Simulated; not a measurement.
{"formula": "Sr6Si2ON", "space_group": "Fm-3m", "property": "optical response and colour of a metal", "method": {"name": "r²SCAN+rVV10", "program": "dft", "known_error": "In our tests on 21 metals, its reflectance near 633 nm missed the measured one by 4 percentage points in the median, but by 19 to 28 in copper, TiN and AuAl₂, and in an earlier test by 38 in VN."}, "notes": ["The spectrum is that of independent particles, without local fields or spin–orbit coupling. The free electrons' damping isn't calculated, but taken as 0.1 eV. The transitions between bands are smeared by 0.1 eV, and their lifetimes, which would smooth peaks and dips, are left out.", "A reflectance is a flat surface's at normal incidence, and the colour is that of its mirror reflection in daylight. They and ε are means over polarisations. The film is free-standing and has that mean ε, and the sunlight is AM1.5G. The sphere is far smaller than the wavelength, and a value for a range is a mean over photon energy.", "The lowest plasmon is taken as the first energy at which ε₁ rises through zero with an ε₂ under 2, or under 5 if that zero is sharp. The strongest peak of energy loss can lie far higher."], "values": {"unscreened_plasma_energy_of_free_electrons_eV": 2.3, "lowest_plasmon_eV": 5.71, "interband_onset_eV": null, "reflectance_percent": {"450 nm": 31, "550 nm": 28, "633 nm": 24, "650 nm": 23}, "permittivity_at_633_nm": {"ε1": 8.4, "ε2": 1.8}, "interband_ε2": {"0.5 eV": 7.0, "0.75 eV": 3.8, "1 eV": 3.1, "1.25 eV": 1.4, "1.5 eV": 1.3, "2 eV": 2.1, "3 eV": 8.2, "5 eV": 5.3}, "colour_CIELAB": {"L*": 60, "a*": -3, "b*": -5, "C*": 5}, "sunlight_absorbed_by_an_opaque_piece_percent": 72, "daylight_through_a_10_nm_film_percent": 60, "absorption_of_a_small_sphere_in_water_um2_per_um3": {"400 to 700 nm": 7.2, "700 to 1350 nm": 7.5}, "mean_interband_ε2_from_800_to_2500_nm": 2.9}, "structure": {"cell": {"a": 10.127}, "sites": [["Sr", "24e", 0.2514, 0, 0], ["Si", "8c", 0.25, 0.25, 0.25], ["O", "4a", 0, 0, 0], ["N", "4b", 0.5, 0.5, 0.5]], "relaxed_in": "r²SCAN+rVV10", "starting_structure": "a calculated one from the Alexandria database"}, "ground_state": {"method": "r²SCAN+rVV10", "program": "dft", "energy_above_hull_meV_per_atom": 64, "magnetic_order": "none"}, "notes_on_the_results": {"notes": ["The mean ε₁ first rises through zero at 1.05 eV, but with an ε₂ of 3.2 that is too damped to count as a plasmon. With such a loss a zero counts only if its width is under a fifth of its energy, and this one's width is 0.73 eV. The lowest zero that is sharp, or has little loss, is the plasmon at 5.71 eV.", "Up to 8 eV, the mean ε₂ of the transitions between bands has local peaks of 12 at 3.7 eV, 6.1 at 5.1 eV and 3.2 at 6.2 eV. It is already over 1 at 0.3 eV, the lowest energy that is looked at, so no onset is given. But it falls under 1 higher up. Counting only energies below 5 eV, it stays there longest from 1.55 eV, and that stretch ends at 1.84 eV. A clear window, in which it stays under 1 just above the plasmon, is looked for only where the plasmon lies under 5 eV.", "Between 0.5 and 5 eV, a small sphere of it in water absorbs with its most prominent peak at 4.77 eV, where its cross-section for each volume is 98 μm² per μm³ and ε is −1.7 + 4.5i. The sphere's plasmon needs ε₁ near −3.5 and a small ε₂."]}, "run_times": {"this_property": ["r²SCAN+rVV10 single point with independent-particle optics (10 atoms, 6×6×6 k-mesh, 142 bands, k·p interpolation between the k-points): 45 s on 4 vCPUs (AMD EPYC)."]}}